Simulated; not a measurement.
{"formula": "NaOsO3", "space_group": "Pnma", "property": "the elastic constants, and the bulk, shear and Young's moduli", "method": {"name": "small strains, starting from the crystal as relaxed in rev-vdW-DF2", "program": "VASP 6.6.1", "run_in": "rev-vdW-DF2", "as_run": ["VASP strained the relaxed crystal, in rev-vdW-DF2."], "in_general": "The cell is strained slightly along each independent direction, its atoms are relaxed, and the elastic constants are read from the stresses, in the ground state's own method and magnetic order. The moduli are Hill's means for a dense polycrystal at 0 K. They say how a perfect crystal gives at first, and nothing of when it yields or breaks. Our DFT code, VASP or ABINIT gives the forces and stresses, and our own scripts fit the constants to them. Outside our DFT code they also relax the atoms, and they correct VASP's stress for its cutoff.", "caveats": ["The ground state's runs didn't search the filling of the open d or f shell, so a state of lower energy, perhaps with a gap, may have been missed."]}, "notes": ["VASP strained the relaxed crystal, in rev-vdW-DF2."], "structure": {"cell": {"a": 5.392, "b": 7.577, "c": 5.327}, "sites": [["Na", "4c", 0.0404, 0.25, 0.4894], ["Os", "4a", 0, 0, 0], ["O", "4c", 0.4888, 0.25, 0.5871], ["O", "8d", 0.2078, 0.5438, 0.7062]], "relaxed_in": "rev-vdW-DF2", "starting_structure": "a calculated one from the Materials Project"}, "values": {"bulk_modulus_in_GPa": 159, "shear_modulus_in_GPa": 91, "Young's_modulus_in_GPa": 230}, "notes_on_the_results": {"notes": ["Elastic constants in GPa (atoms relaxed under strains of about 1%, x along a and y in the plane of a and b): C₁₁ = 281, C₁₂ = 72.3, C₁₃ = 145, C₂₂ = 356, C₂₃ = 55.2, C₃₃ = 254, C₄₄ = 66.0, C₅₅ = 145, C₆₆ = 72.6.", "A polycrystal, by Hill's mean: bulk modulus 159 GPa, shear modulus 91.3 GPa, Young's modulus 230 GPa, Poisson's ratio 0.26."]}, "run_times": {"this_calculation": ["The learned potential PET-OMat, finite-difference Hessian to precondition DFT's relaxation, 7 runs (20 atoms): 10 to 15 s each on 4 vCPUs (AMD EPYC), summing to 86 s.", "VASP, rev-vdW-DF2 relaxation in a fixed cell for the elastic constants, 7 runs (20 atoms, 968 k-points, spin-polarised): from 42 min (3 steps) to 2.0 h (5 steps) on 32 vCPUs, summing to 11 h.", "VASP, rev-vdW-DF2 single point for the elastic constants (20 atoms, 968 k-points, spin-polarised): 20 min on 32 vCPUs (Intel Xeon).", "Together these used 365 vCPU-hours."]}}